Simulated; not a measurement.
{"series": "Hf adatoms on faces of Cu", "what_changes": "the face", "about": "These values are gathered from the members' own records, and the series may have further members that aren't given here. A pair of members is compared in the methods that have both. The methods disagree on it if two put it in opposite orders, each by more than any stated margin, and it's otherwise too close to tell if one is within that margin. Signs are counted likewise. A percentage is null where the mean size is within the margin. Agreement between methods doesn't show that they're right.", "quantities": [{"quantity": "barrier for hopping, in the easiest direction, in eV", "methods_and_checks": ["Plane-wave PAW in the DFT code. Sites and paths were searched on a learned potential that was corrected to each member's first method, and were converged in every semilocal one, while any hybrid's values are single points. A barrier for hopping is the highest saddle on the lowest route that was found from the adatom's lowest site to a copy of it, less that site's energy. On flat faces, mostly of metals, r²SCAN+rVV10's barriers have a median error of 26% against 87 measurements, which misses our mark of 20%."], "members": [{"member": "Cu(100)", "r²SCAN+rVV10": 0.562, "PBEsol": 0.591, "RPBE": 0.528}, {"member": "Cu(110)", "note": "Its own record lists a doubt, and the adatom is only metastable on the surface. A rearranged structure has an adsorption energy of -6.15 eV in r²SCAN+rVV10.", "r²SCAN+rVV10": 0.201, "PBEsol": 0.19, "RPBE": 0.251}, {"member": "Cu(111)", "r²SCAN+rVV10": 0.034, "PBEsol": 0.05, "RPBE": 0.042}], "agreement": {"margin": 0.02, "all methods": {"on_each_member's_sign": {"agree": 3, "disagree": 0}, "on_each_pair's_order": {"agree": 3, "disagree": 0}}, "PBEsol against r²SCAN+rVV10": {"on_each_member's_sign": {"agree": 3, "disagree": 0}, "on_each_pair's_order": {"agree": 3, "disagree": 0}, "mean_difference": 0.0113, "mean_absolute_difference_as_percent_of_the_mean_size": 7.0, "mean_absolute_difference_in_changes_between_members_as_percent_of_their_mean_size": 7.6}, "RPBE against r²SCAN+rVV10": {"on_each_member's_sign": {"agree": 3, "disagree": 0}, "on_each_pair's_order": {"agree": 3, "disagree": 0}, "mean_difference": 0.008, "mean_absolute_difference_as_percent_of_the_mean_size": 11.5, "mean_absolute_difference_in_changes_between_members_as_percent_of_their_mean_size": 15.9}}}, {"quantity": "barrier for exchange with a surface atom, in eV", "methods_and_checks": ["Plane-wave PAW in the DFT code. Sites and paths were searched on a learned potential that was corrected to each member's first method, and were converged in every semilocal one, while any hybrid's values are single points. In an exchange the adatom takes a surface atom's place, and that atom becomes the adatom. On flat faces, mostly of metals, r²SCAN+rVV10's barriers have a median error of 26% against 87 measurements, which misses our mark of 20%."], "members": [{"member": "Cu(100)", "r²SCAN+rVV10": 0.727, "PBEsol": 0.74, "RPBE": 0.552}, {"member": "Cu(110)", "note": "Its own record lists a doubt, and the adatom is only metastable on the surface. A rearranged structure has an adsorption energy of -6.15 eV in r²SCAN+rVV10.", "r²SCAN+rVV10": 0.039, "PBEsol": 0.036, "RPBE": 0.024}], "agreement": {"margin": 0.02, "all methods": {"on_each_member's_sign": {"agree": 2, "disagree": 0}, "on_each_pair's_order": {"agree": 1, "disagree": 0}}, "PBEsol against r²SCAN+rVV10": {"on_each_member's_sign": {"agree": 2, "disagree": 0}, "on_each_pair's_order": {"agree": 1, "disagree": 0}, "mean_difference": 0.005, "mean_absolute_difference_as_percent_of_the_mean_size": 2.1, "mean_absolute_difference_in_changes_between_members_as_percent_of_their_mean_size": 2.3}, "RPBE against r²SCAN+rVV10": {"on_each_member's_sign": {"agree": 2, "disagree": 0}, "on_each_pair's_order": {"agree": 1, "disagree": 0}, "mean_difference": -0.095, "mean_absolute_difference_as_percent_of_the_mean_size": 24.8, "mean_absolute_difference_in_changes_between_members_as_percent_of_their_mean_size": 23.3}}}, {"quantity": "adsorption energy, in eV", "methods_and_checks": ["Plane-wave PAW in the DFT code. Sites and paths were searched on a learned potential that was corrected to each member's first method, and were converged in every semilocal one, while any hybrid's values are single points. An adsorption energy is from the clean slab and the free atom, and is negative where the atom binds. Against 26 measured adsorption energies of metal atoms, nearly all on metals, r²SCAN+rVV10's median error is 26% (0.53 eV; always guessing the measured median gives 15%), and it binds too strongly in 21. That misses our mark of 10%."], "members": [{"member": "Cu(100)", "r²SCAN+rVV10": -4.76, "PBEsol": -5.263, "RPBE": -3.916}, {"member": "Cu(110)", "note": "Its own record lists a doubt, and the adatom is only metastable on the surface. A rearranged structure has an adsorption energy of -6.15 eV in r²SCAN+rVV10.", "r²SCAN+rVV10": -5.485, "PBEsol": -5.951, "RPBE": -4.665}, {"member": "Cu(111)", "r²SCAN+rVV10": -4.302, "PBEsol": -4.75, "RPBE": -3.499}], "agreement": {"margin": 0.02, "all methods": {"on_each_member's_sign": {"agree": 3, "disagree": 0}, "on_each_pair's_order": {"agree": 3, "disagree": 0}}, "PBEsol against r²SCAN+rVV10": {"on_each_member's_sign": {"agree": 3, "disagree": 0}, "on_each_pair's_order": {"agree": 3, "disagree": 0}, "mean_difference": -0.472, "mean_absolute_difference_as_percent_of_the_mean_size": 9.7, "mean_absolute_difference_in_changes_between_members_as_percent_of_their_mean_size": 4.6}, "RPBE against r²SCAN+rVV10": {"on_each_member's_sign": {"agree": 3, "disagree": 0}, "on_each_pair's_order": {"agree": 3, "disagree": 0}, "mean_difference": 0.822, "mean_absolute_difference_as_percent_of_the_mean_size": 17.0, "mean_absolute_difference_in_changes_between_members_as_percent_of_their_mean_size": 3.5}}}]}